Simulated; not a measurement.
{"material": "amorphous Hf₆₁Ba₂₇W₁₂ oxide", "family": "optical oxide films and glasses", "design": {"base": "Hf", "second": "W", "second_percent": 12, "third": "Ba", "third_percent": 27, "fourth": null, "fourth_percent": 0}, "nominal_atomic_percent": {"Ba": 9.47, "Hf": 21.4, "O": 64.91, "W": 4.21}, "method": "One cell of this glass, which learned potentials quenched from the melt and DFT then relaxed. One cell's values scatter about the glass's. Springs kept the hot anions from pairing. So fast a quench leaves more disorder than a real glass has, and the composition may really crystallise or unmix. VASP then calculated the cells in r²SCAN+rVV10 at one k-point, without spin. A cell counts as relaxed if no force is over 0.15 eV/Å. A learned potential proposes how the ions follow a strain or a field, and directions in which it slides are pinned. That can leave one cell's modulus a fifth too high. The moduli are Voigt's averages, an upper bound. Neighbours are counted within 1.32 times the cation's usual distance to its three nearest anions, and their means are over the cations. The mean bond length averages each kind of bond's median. The formation energy is from the elements' crystals and molecules, whose runs had their own cutoff and k-meshes, with no correction. The electrons' responses are plain r²SCAN's. The spectrum is of independent electrons on a finer mesh, with the empty bands raised by HSE06's shift. Tauc's line is fitted where α is 30,000 to 200,000 per cm, and no gap is given where it ends well below the cells' lowest transitions. The index is at 633 nm, from ε∞ in a finite field, with that spectrum's dispersion.", "check_against_measurements": {"summary": "Against measurements on dense films and bulk glasses of oxides and oxynitrides, this method's mean error, and its root-mean-square error in a change, were: density 1% low and 5% (45 cases); Young's modulus 18% low and 21% (29 cases); index 1% high and 3% (34 cases); dielectric constant κ 3% low and 37% (76 cases); Tauc gap 13% low and 23% (31 cases, and 1 with no value). Over amorphous materials of all sorts, they were 1% high and 2% for 50 bond lengths, and 1% high and 13% for 53 coordination numbers. No formation energy or thermal conductivity was compared.", "properties": {"density": {"bar": "met", "least_change_taken_as_resolved": "12%"}, "Young's modulus": {"bar": "missed, with an error in a change of 21% (23% among films), against a bar of 11% and 64% for predicting no change", "least_change_taken_as_resolved": "26%"}, "refractive index": {"bar": "missed, with an error in a change of 4.1% among films, against a bar of 3.5% and 19% for predicting no change", "least_change_taken_as_resolved": "7%"}, "dielectric constant κ": {"bar": "missed, with an error in a change of 37% (45% among films), against a bar of 15% and 90% for predicting no change", "least_change_taken_as_resolved": "57%"}, "Tauc gap": {"bar": "missed, with an error in a change of 23%, against a bar of 9% and 39% for predicting no change", "least_change_taken_as_resolved": "26%"}, "mean bond length": {"bar": "missed, with an error in a change of 2.7% among films, against a bar of 2% and 22% for predicting no change", "least_change_taken_as_resolved": "4%"}, "mean coordination number": {"bar": "missed, with an error in a change of 13% (15% among films), against a bar of 10% and 69% for predicting no change", "least_change_taken_as_resolved": "17%"}}}, "atoms_in_the_cell": {"Ba": 10, "Hf": 22, "O": 66, "W": 4}, "density_g_per_cm3": 7.731, "youngs_modulus_gpa": 77.626, "mean_coordination": 6.639, "mean_bond_length_angstrom": 2.323, "formation_energy_ev_per_atom": -3.445, "bulk_modulus_gpa": 67.054, "shear_modulus_gpa": 29.695, "failures": [], "structure_from_the_learned_potential": {"cubic_cell_side_angstrom": 11.546, "positions_angstrom": {"Ba": [[9.936, 5.581, 2.952], [1.934, 6.55, 10.745], [7.882, 0.132, 10.627], [0.6, 5.554, 6.814], [1.128, 10.956, 3.48], [5.641, 3.714, 8.681], [9.58, 1.624, 2.461], [3.939, 9.407, 1.354], [0.656, 11.038, 10.752], [2.317, 1.554, 7.906]], "Hf": [[7.585, 8.888, 8.265], [6.8, 7.319, 2.29], [5.712, 6.864, 10.681], [9.015, 9.508, 2.625], [6.658, 8.996, 5.073], [6.436, 0.121, 7.172], [3.164, 8.283, 5.217], [8.652, 2.485, 7.575], [8.006, 5.95, 5.898], [4.776, 4.478, 1.41], [9.237, 5.238, 9.175], [4.47, 9.188, 8.628], [10.22, 11.324, 7.026], [6.356, 11.484, 2.77], [1.412, 9.472, 7.594], [4.112, 0.399, 5.012], [2.084, 6.064, 3.098], [6.76, 3.141, 4.486], [10.439, 8.139, 9.351], [7.656, 4.067, 0.121], [10.528, 8.558, 5.396], [0.069, 8.314, 1.454]], "O": [[7.042, 1.76, 3.135], [8.723, 9.411, 4.597], [3.562, 2.796, 1.221], [1.618, 9.159, 0.725], [4.554, 0.731, 6.944], [10.788, 8.274, 3.399], [9.909, 6.575, 5.667], [2.919, 10.453, 8.658], [7.257, 6.909, 4.193], [9.701, 1.49, 6.222], [3.21, 8.205, 7.282], [10.614, 9.1, 7.427], [6.749, 9.38, 2.904], [2.927, 10.324, 5.351], [4.215, 1.868, 10.044], [8.958, 9.54, 9.638], [5.95, 8.106, 0.638], [6.07, 7.672, 8.886], [0.686, 6.361, 1.704], [8.826, 3.789, 1.586], [10.185, 1.501, 11.429], [6.171, 11.195, 4.892], [9.836, 1.18, 8.834], [6.159, 10.422, 9.036], [8.317, 4.342, 4.652], [11.012, 10.607, 5.305], [8.349, 3.224, 9.922], [5.842, 4.933, 5.911], [0.643, 4.828, 4.117], [7.094, 1.455, 8.51], [5.971, 3.03, 0.336], [2.926, 0.286, 0.331], [2.867, 3.936, 3.783], [6.524, 5.578, 1.224], [1.005, 8.185, 5.894], [5.635, 0.336, 0.739], [0.524, 11.29, 7.877], [8.094, 4.615, 7.521], [0.377, 2.128, 3.214], [0.915, 8.628, 9.263], [8.254, 10.623, 7.158], [2.371, 1.493, 4.836], [5.37, 4.421, 3.386], [0.664, 3.035, 6.061], [10.334, 3.624, 8.29], [10.717, 10.225, 1.737], [5.72, 9.563, 6.831], [7.519, 5.657, 10.367], [10.444, 4.281, 10.795], [8.63, 7.723, 1.798], [0.781, 2.28, 9.925], [7.104, 2.11, 6.155], [4.728, 2.606, 5.015], [4.007, 8.099, 10.302], [4.917, 8.293, 4.343], [8.163, 11.178, 1.84], [7.563, 7.847, 6.494], [8.781, 7.163, 8.623], [4.323, 0.013, 3.029], [2.202, 8.04, 3.4], [3.353, 4.068, 6.769], [11.068, 6.199, 9.019], [10.743, 7.937, 11.316], [3.276, 6.088, 4.971], [4.549, 5.257, 10.852], [3.463, 5.946, 1.711]], "W": [[4.219, 4.422, 5.239], [10.583, 2.615, 10.044], [1.315, 3.011, 4.423], [4.254, 1.452, 0.215]]}}, "structure_relaxed_by_dft": {"cubic_cell_side_angstrom": 11.506, "positions_angstrom": {"Ba": [[9.876, 5.559, 2.939], [1.888, 6.521, 10.706], [7.863, 0.145, 10.605], [0.629, 5.515, 6.807], [1.17, 10.945, 3.424], [5.587, 3.67, 8.593], [9.541, 1.61, 2.514], [3.913, 9.369, 1.326], [0.66, 11.008, 10.697], [2.297, 1.561, 7.861]], "Hf": [[7.573, 8.864, 8.253], [6.712, 7.286, 2.327], [5.681, 6.827, 10.66], [8.972, 9.455, 2.612], [6.647, 8.978, 5.064], [6.417, 0.134, 7.146], [3.181, 8.271, 5.189], [8.639, 2.479, 7.539], [8.006, 5.939, 5.911], [4.707, 4.46, 1.395], [9.207, 5.224, 9.172], [4.459, 9.132, 8.59], [10.184, 11.279, 6.993], [6.325, 11.439, 2.745], [1.427, 9.451, 7.542], [4.107, 0.424, 5.0], [2.065, 6.067, 3.094], [6.744, 3.145, 4.478], [10.42, 8.116, 9.306], [7.583, 4.034, 0.135], [10.511, 8.518, 5.371], [0.055, 8.282, 1.439]], "O": [[6.998, 1.754, 3.137], [8.701, 9.382, 4.59], [3.497, 2.802, 1.212], [1.606, 9.096, 0.678], [4.54, 0.753, 6.933], [10.726, 8.226, 3.373], [9.91, 6.54, 5.677], [2.924, 10.42, 8.607], [7.286, 6.865, 4.196], [9.658, 1.479, 6.165], [3.208, 8.156, 7.253], [10.571, 9.076, 7.386], [6.74, 9.352, 2.902], [2.917, 10.303, 5.353], [4.192, 1.847, 9.994], [8.96, 9.535, 9.606], [5.936, 8.086, 0.64], [6.058, 7.641, 8.868], [0.676, 6.332, 1.701], [8.764, 3.753, 1.592], [10.165, 1.491, 11.413], [6.158, 11.162, 4.88], [9.807, 1.178, 8.8], [6.146, 10.377, 8.989], [8.322, 4.311, 4.671], [11.008, 10.57, 5.274], [8.348, 3.209, 9.924], [5.83, 4.943, 5.896], [0.641, 4.831, 4.112], [7.079, 1.47, 8.491], [5.912, 2.962, 0.363], [2.905, 0.291, 0.346], [2.864, 3.943, 3.749], [6.465, 5.552, 1.216], [1.025, 8.154, 5.857], [5.608, 0.301, 0.737], [0.522, 11.258, 7.852], [8.055, 4.592, 7.52], [0.388, 2.123, 3.17], [0.921, 8.604, 9.22], [8.212, 10.578, 7.109], [2.372, 1.507, 4.818], [5.355, 4.439, 3.389], [0.635, 3.011, 6.031], [10.302, 3.617, 8.269], [10.683, 10.183, 1.721], [5.659, 9.52, 6.789], [7.486, 5.636, 10.344], [10.441, 4.28, 10.769], [8.55, 7.671, 1.799], [0.795, 2.268, 9.892], [7.065, 2.099, 6.14], [4.716, 2.608, 4.993], [3.989, 8.046, 10.273], [4.937, 8.217, 4.266], [8.138, 11.144, 1.832], [7.548, 7.83, 6.481], [8.754, 7.137, 8.596], [4.289, 0.002, 3.022], [2.195, 8.047, 3.386], [3.337, 4.056, 6.738], [11.047, 6.177, 8.984], [10.691, 7.871, 11.269], [3.262, 6.095, 4.966], [4.521, 5.197, 10.825], [3.461, 5.974, 1.715]], "W": [[4.211, 4.434, 5.2], [10.554, 2.608, 10.025], [1.306, 3.015, 4.396], [4.243, 1.461, 0.215]]}}, "run_times": ["melt and quench on the learned potential PET-MAD-S 1.6 (with VASP's single points, to correct its pressure), 6 runs (97 to 102 atoms): 3,975 to 13,395 s each on 4 vCPUs (AMD EPYC, Intel Xeon).", "r²SCAN+rVV10 relaxation in VASP, 6 runs (97 to 102 atoms): 568 to 3,973 s each on 16 vCPUs (AMD EPYC).", "r²SCAN response to a field in VASP, 4 runs (97 to 99 atoms): 1,523 to 4,373 s each on 16 vCPUs (AMD EPYC, Intel Xeon).", "r²SCAN+rVV10 force constants in VASP, 4 runs (97 to 99 atoms): 928 to 1,326 s each on 16 vCPUs (AMD EPYC).", "r²SCAN+rVV10 elastic constants in VASP, 6 runs (97 to 102 atoms): 1,089 to 1,739 s each on 16 vCPUs (AMD EPYC, Intel Xeon).", "HSE06 levels in VASP, 4 runs (97 to 99 atoms): 344 to 431 s each on 16 vCPUs (AMD EPYC, Intel Xeon).", "r²SCAN optical spectrum in VASP, 4 runs (97 to 99 atoms): 562 to 1,301 s each on 16 vCPUs (AMD EPYC, Intel Xeon)."]}